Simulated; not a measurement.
{"material": "amorphous As₄₅Ge₁₉Se₃₆", "family": "selector and phase-change alloys", "design": {"base": "As", "second": "Ge", "second_percent": 19, "third": "Se", "third_percent": 36, "fourth": null, "fourth_percent": 0}, "nominal_atomic_percent": {"As": 45.0, "Ge": 19.0, "Se": 36.0}, "method": "One cell of this glass, which learned potentials quenched from the melt and DFT then relaxed. One cell's values scatter about the glass's. The melts were cooled under a load, which was chosen to bring six trial glasses near their measured densities. So fast a quench leaves more disorder than a real glass has, and the composition may really crystallise or unmix. VASP then calculated the cells in r²SCAN+rVV10 at one k-point, without spin. A cell counts as relaxed if no force is over 0.15 eV/Å. A learned potential proposes how the ions follow a strain or a field, and directions in which it slides are pinned. That can leave one cell's modulus a fifth too high. The moduli are Voigt's averages, an upper bound. Neighbours are counted within 0.4 Å of the sum of their covalent radii but not across four-membered rings, and their means are over the atoms. The mean bond length averages each kind of bond's median. The formation energy is from the elements' crystals and molecules, whose runs had their own cutoff and k-meshes, with no correction. The electrons' responses are plain r²SCAN's. The spectrum is of independent electrons on a finer mesh, with the empty bands raised by HSE06's shift. Tauc's line is fitted where α is 100,000 to 400,000 per cm. The index is at 1550 nm, from that spectrum alone. The index leaves out the defects' absorption, below the Tauc gap or under 0.25 eV in r²SCAN. A nearly gapless cell's index can be a fifth from the others'.", "check_against_measurements": {"summary": "Against measurements on chalcogenide films and glasses, this method's mean error, and its root-mean-square error in a change, were: density 3% low and 4% (32 cases, and 1 with no value); Young's modulus 14% low and 20% (32 cases); index 7% high and 11% (18 cases); dielectric constant κ 4% high and 24% (8 cases, and 2 with no value); Tauc gap 22% low and 29% (27 cases). Over amorphous materials of all sorts, they were 1% high and 2% for 50 bond lengths, and 1% high and 13% for 53 coordination numbers. Between like materials the Tauc gap did no better than predicting no change. There were too few cases to judge dielectric constant κ. No formation energy or thermal conductivity was compared.", "properties": {"density": {"bar": "met", "least_change_taken_as_resolved": "10%"}, "Young's modulus": {"bar": "missed, with an error in a change of 20%, against a bar of 13% and 44% for predicting no change", "least_change_taken_as_resolved": "22%"}, "refractive index": {"bar": "missed, with an error in a change of 11%, against a bar of 3.5% and 22% for predicting no change", "least_change_taken_as_resolved": "13%"}, "mean bond length": {"bar": "missed, with an error in a change of 2.7% among films, against a bar of 2% and 22% for predicting no change", "least_change_taken_as_resolved": "4%"}, "mean coordination number": {"bar": "missed, with an error in a change of 13% (15% among films), against a bar of 10% and 69% for predicting no change", "least_change_taken_as_resolved": "17%"}}, "failed": {"Tauc gap, between like materials": "an error in a change of 29%, against a bar of 9% and 24% for predicting no change"}}, "atoms_in_the_cell": {"As": 44, "Ge": 19, "Se": 35}, "density_g_per_cm3": 4.616, "youngs_modulus_gpa": 24.432, "mean_coordination": 2.837, "mean_bond_length_angstrom": 2.448, "formation_energy_ev_per_atom": -0.021, "bulk_modulus_gpa": 17.999, "shear_modulus_gpa": 9.591, "failures": [], "structure_from_the_learned_potential": {"cubic_cell_side_angstrom": 13.89, "positions_angstrom": {"As": [[8.204, 7.96, 3.666], [11.997, 6.282, 4.877], [6.062, 11.728, 7.558], [2.991, 8.711, 13.71], [4.371, 0.154, 11.223], [2.49, 5.965, 6.38], [9.371, 13.774, 13.523], [8.645, 11.613, 12.418], [12.65, 4.408, 8.922], [2.038, 1.091, 3.205], [2.772, 12.798, 9.721], [3.641, 6.988, 1.595], [10.723, 8.978, 5.537], [13.01, 12.128, 4.158], [0.045, 5.649, 11.987], [4.786, 11.948, 12.511], [5.91, 7.376, 8.815], [2.916, 13.761, 5.159], [0.405, 12.015, 2.078], [2.802, 10.893, 11.323], [10.347, 9.094, 3.094], [4.202, 12.395, 3.539], [2.487, 10.795, 2.744], [5.958, 5.073, 7.977], [4.062, 0.313, 1.876], [2.136, 5.781, 8.818], [8.025, 5.438, 3.589], [9.637, 4.361, 5.194], [2.961, 12.745, 0.174], [2.91, 3.307, 3.825], [9.433, 3.032, 0.986], [2.539, 0.918, 12.742], [6.67, 10.726, 5.33], [4.878, 5.699, 5.855], [11.767, 5.802, 10.801], [13.16, 8.498, 5.39], [10.441, 4.303, 12.173], [5.111, 8.055, 6.52], [10.014, 5.175, 2.136], [11.122, 0.537, 11.8], [7.5, 8.567, 6.042], [12.68, 0.748, 4.23], [1.884, 3.552, 6.078], [8.821, 4.278, 7.581]], "Ge": [[12.217, 10.742, 11.69], [7.732, 13.427, 6.917], [3.926, 4.137, 8.935], [11.882, 6.166, 7.36], [8.813, 2.114, 4.677], [1.033, 4.571, 2.456], [7.419, 6.331, 13.449], [6.429, 3.925, 11.742], [3.661, 7.428, 9.848], [9.802, 2.424, 10.775], [0.998, 13.746, 11.102], [0.502, 8.594, 13.736], [8.793, 12.022, 5.189], [12.043, 2.587, 12.922], [9.371, 11.43, 2.824], [6.691, 8.991, 1.985], [12.734, 13.536, 7.915], [9.198, 11.863, 9.994], [1.123, 12.105, 5.591]], "Se": [[11.387, 10.996, 9.506], [7.505, 5.955, 11.106], [13.205, 8.098, 7.773], [10.605, 11.162, 6.458], [7.432, 2.075, 10.646], [13.631, 1.213, 9.68], [9.578, 6.474, 8.045], [7.94, 1.868, 2.506], [3.395, 6.866, 12.175], [7.23, 11.289, 1.739], [4.12, 3.685, 11.273], [13.84, 1.213, 6.242], [13.251, 9.865, 1.534], [0.493, 11.663, 7.811], [7.381, 10.518, 9.168], [1.833, 6.851, 3.101], [9.52, 6.847, 0.497], [4.709, 8.497, 3.156], [9.164, 0.013, 8.771], [13.459, 4.439, 4.516], [3.384, 9.699, 9.32], [13.494, 12.516, 12.687], [10.829, 2.897, 8.474], [13.273, 6.521, 0.25], [10.323, 10.037, 12.967], [6.392, 4.296, 0.241], [2.204, 10.06, 5.008], [10.488, 0.534, 5.315], [0.377, 3.351, 12.561], [6.907, 1.586, 6.062], [6.33, 8.423, 13.604], [13.757, 8.975, 11.428], [3.5, 2.287, 7.581], [11.754, 2.433, 1.38], [10.714, 12.884, 1.473]]}}, "structure_relaxed_by_dft": {"cubic_cell_side_angstrom": 13.884, "positions_angstrom": {"As": [[8.217, 7.96, 3.698], [12.017, 6.327, 4.8], [6.019, 11.701, 7.44], [2.893, 8.891, 13.757], [4.367, 0.246, 11.422], [2.648, 5.864, 6.378], [9.359, 13.759, 13.46], [8.604, 11.61, 12.333], [12.674, 4.356, 8.786], [2.014, 1.055, 3.265], [2.862, 12.992, 9.726], [3.456, 7.002, 1.493], [10.776, 9.029, 5.478], [13.061, 12.09, 4.2], [0.066, 5.642, 11.917], [4.776, 11.926, 12.544], [5.912, 7.404, 8.903], [2.936, 13.761, 5.222], [0.477, 11.955, 2.115], [2.807, 10.971, 11.194], [10.351, 9.106, 3.048], [4.246, 12.375, 3.62], [2.556, 10.726, 2.84], [5.991, 5.04, 8.308], [4.052, 0.281, 1.918], [2.121, 5.802, 8.783], [7.912, 5.444, 3.561], [9.641, 4.366, 5.061], [2.95, 12.644, 0.235], [2.984, 3.253, 3.936], [9.385, 3.051, 0.945], [2.428, 0.861, 12.886], [6.655, 10.723, 5.235], [5.098, 5.535, 6.059], [11.792, 5.784, 10.684], [13.212, 8.558, 5.324], [10.457, 4.325, 12.085], [5.209, 7.945, 6.55], [9.932, 5.163, 2.166], [11.143, 0.523, 11.708], [7.585, 8.623, 6.07], [12.754, 0.709, 4.132], [2.006, 3.447, 6.219], [8.809, 4.355, 7.458]], "Ge": [[12.158, 10.672, 11.623], [7.72, 13.431, 6.886], [3.88, 4.131, 9.109], [11.904, 6.214, 7.282], [8.776, 2.104, 4.623], [1.075, 4.491, 2.614], [7.409, 6.356, 13.448], [6.39, 3.876, 11.826], [3.599, 7.555, 9.784], [9.782, 2.415, 10.717], [0.986, 13.784, 11.082], [0.442, 8.625, 13.706], [8.816, 12.091, 5.109], [12.031, 2.599, 12.875], [9.371, 11.462, 2.747], [6.66, 8.949, 2.019], [12.642, 13.53, 7.901], [9.168, 11.795, 9.92], [1.179, 12.09, 5.69]], "Se": [[11.326, 10.886, 9.428], [7.483, 5.868, 11.116], [13.24, 8.143, 7.742], [10.647, 11.242, 6.389], [7.404, 2.014, 10.74], [13.554, 1.259, 9.691], [9.603, 6.512, 8.038], [7.946, 1.8, 2.435], [3.292, 7.079, 12.121], [7.182, 11.278, 1.757], [4.057, 3.736, 11.461], [13.772, 1.212, 6.205], [13.216, 9.838, 1.564], [0.509, 11.722, 7.926], [7.298, 10.496, 9.101], [1.72, 6.883, 3.089], [9.517, 6.849, 0.496], [4.698, 8.251, 3.149], [9.128, 13.881, 8.78], [13.465, 4.434, 4.682], [3.366, 9.816, 9.156], [13.463, 12.44, 12.597], [10.757, 2.906, 8.383], [13.33, 6.486, 0.212], [10.243, 9.995, 12.896], [6.402, 4.34, 0.322], [2.296, 10.049, 5.13], [10.495, 0.61, 5.279], [0.376, 3.358, 12.524], [6.876, 1.624, 6.042], [6.334, 8.443, 13.591], [13.712, 8.91, 11.368], [3.632, 2.234, 7.74], [11.725, 2.495, 1.359], [10.779, 12.789, 1.296]]}}, "run_times": ["melt and quench on a learned NEP in LAMMPS, and an anneal on PET-MAD-S 1.6, 6 runs (98 to 102 atoms): 899 to 1,220 s each on 4 vCPUs (AMD EPYC, Intel Xeon).", "r²SCAN+rVV10 relaxation in VASP, 6 runs (98 to 102 atoms): 329 to 1,824 s each on 16 vCPUs (AMD EPYC, Intel Xeon).", "r²SCAN response to a field in VASP, 4 runs (98 to 102 atoms): 1,366 to 2,480 s each on 16 vCPUs (AMD EPYC, Intel Xeon).", "r²SCAN+rVV10 force constants in VASP, 4 runs (98 to 102 atoms): 426 to 891 s each on 16 vCPUs (AMD EPYC, Intel Xeon).", "r²SCAN+rVV10 elastic constants in VASP, 6 runs (98 to 102 atoms): 579 to 1,179 s each on 16 vCPUs (AMD EPYC, Intel Xeon).", "HSE06 levels in VASP, 4 runs (98 to 102 atoms): 172 to 239 s each on 16 vCPUs (AMD EPYC).", "r²SCAN optical spectrum in VASP, 4 runs (98 to 102 atoms): 527 to 850 s each on 16 vCPUs (AMD EPYC, Intel Xeon)."]}